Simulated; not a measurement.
{"formula": "Ca3Si5", "space_group": "Fdd2", "property": "relaxed structure and formation energy", "method": {"name": "r²SCAN", "program": "dft", "known_error": "On alloys and other crystals with few anions or none in our tests, it missed measured formation enthalpies by 0.05 eV per atom and volumes by 1.5% on average. Its competing phases and elements may have used any of our builds. Put on one zero, their energies agreed within 0.13 meV per atom in nine of ten, but about one magnetic run in fifty ended in another state."}, "notes": ["A learned potential took the relaxation's first steps, and DFT finished it. No distortion of lower symmetry was looked for, except any that an order of spins or orbitals brings, so the crystal may be unstable against one.", "The hull is built from a list of measured and predicted phases of these elements, in the same method. Most of those were relaxed by a learned potential and then loosely by DFT, which in a few left the potential's cell as it was.", "The states at the Fermi level are averaged over about 0.1 eV.", "A label such as Ca1 counts that element's sites, in the structure's order.", "The formation energy is relative to fcc Ca and diamond Si."], "values": {"formation_energy_eV_per_atom": -0.418, "energy_above_hull_meV_per_atom": 58, "cohesive_energy_eV_per_atom": 4.12, "band_gap_eV": 0.0, "states_at_fermi_level_per_eV_per_atom": 0.18, "unenhanced_sommerfeld_coefficient_mJ_per_K2_per_mol_of_atoms": 0.43, "density_g_per_cm3": 2.41, "volume_Å3_per_atom": 22.42, "magnetic_order": "none", "dimensions_of_bonding": 3, "is_polar": true, "nearest_neighbours_Å": {"Si–Si": 2.34, "Ca–Si": 3.09}, "neighbours": {"Ca1": "10 Si at 3.09 to 3.21 Å", "Ca2": "10 Si at 3.09 to 3.25 Å", "Si1": "2 Si at 2.34 Å (114° apart) and 6 Ca (2 at 3.10, 2 at 3.16 and 2 at 3.25 Å)", "Si2": "2 Si at 2.34 and 2.38 Å (119° apart) and 6 Ca at 3.09 to 3.18 Å", "Si3": "3 Si (2 at 2.34 and 1 at 2.38 Å) and 6 Ca at 3.10 to 3.21 Å"}, "shortest_distances_of_other_pairs_Å": {"Ca–Ca": 3.93}, "lowest_mixture_of_other_formulas": [{"formula": "CaSi2", "space_group": "R-3m", "share_of_atoms": 0.562, "formation_energy_eV_per_atom": -0.431, "structure_is_from": "the Materials Project"}, {"formula": "Ca3Si4", "space_group": "P6_3/m", "share_of_atoms": 0.438, "formation_energy_eV_per_atom": -0.534, "structure_is_from": "the Materials Project"}], "energy_above_that_mixture_meV_per_atom": 58}, "structure": {"cell": {"a": 5.846, "b": 17.678, "c": 13.883}, "sites": [["Ca", "8a", 0, 0, 0], ["Ca", "16b", 0.0181, 0.1694, 0.5023], ["Si", "8a", 0, 0, 0.5749], ["Si", "16b", 0.0115, 0.1633, 0.0848], ["Si", "16b", 0.0192, 0.1691, 0.9162]], "relaxed_in": "r²SCAN", "before_relaxation": {"source": "a calculated one from the Alexandria database", "space_group": "Fdd2", "cell": {"a": 5.848, "b": 17.685, "c": 13.884}, "sites": [["Ca", "8a", 0, 0, 0], ["Ca", "16b", 0.0161, 0.1697, 0.5019], ["Si", "8a", 0, 0, 0.5719], ["Si", "16b", 0.0082, 0.1641, 0.0853], ["Si", "16b", 0.0188, 0.1691, 0.9157]]}}, "notes_on_the_results": {"notes": ["Another structure of this formula, one built by analogy with a form of Yb₃Si₅, in space group P-62m, lies 15 meV per atom below the crystal. That structure has a formation energy of −0.433 eV per atom and 22.3 Å³ per atom, and is listed with 8 atoms in its primitive cell. On its own mesh of k-points, that structure's gap is zero in r²SCAN.", "No moments survive from a start with parallel spins.", "It has no gap, as the valence and conduction bands overlap, by at least 0.26 eV."]}, "run_times": {"relaxation_and_ground_state": ["The learned potential PET-MAD, first guess at the structure, which DFT may not use (16 atoms): 22 s on 4 vCPUs (Intel Xeon).", "r²SCAN single point, 2 runs (16 atoms): 17 s (96 k-points, light settings) and 22 s (24 k-points, spin-polarised) on 4 vCPUs.", "r²SCAN single point, 2 runs (16 atoms): 14 s (96 k-points, spin-polarised, light settings) and 15 s (324 k-points) on 16 vCPUs (AMD EPYC).", "r²SCAN relaxation (16 atoms, 160 k-points, 7 steps): 14 s on 16 vCPUs (AMD EPYC).", "r²SCAN single point with band energies, 3 runs (16 atoms, 160 k-points): from 15 s (bands at 22 k-points) to 36 s (bands at 375 k-points) on 16 vCPUs (AMD EPYC), summing to 73 s.", "Together these used 35 vCPU-minutes."]}}